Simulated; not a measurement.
{"formula": "MnIn2SnI6", "space_group": "R3", "property": "electric field gradients and quadrupole couplings", "method": {"name": "r²SCAN+U+rVV10 (U = 1.7 eV on Mn)", "program": "dft", "known_error": "In our tests on 74 crystals, none a known magnet or with a U, 83 quadrupole couplings lay typically 10% from the measured ones, but small ones can be far off, and in four salts with nearly degenerate d orbitals Fe's Mössbauer splittings were mostly 1.6 to 3 times too large."}, "notes": ["The gradients are for atoms at rest. Vzz is the tensor's principal value of largest size. A coupling is the size of eQVzz/h, for the isotope's tabulated quadrupole moment Q (Stone, IAEA, INDC(NDS)-0833, 2021). A site's number counts its element's sites in the structure's order.", "Spin–orbit coupling is left out, which can move the gradients at and beside In, Sn and I. In our tests it moved some heavy elements' by next to nothing, and Bi's in Bi₂Se₃ by over half.", "The gradients are those of the magnetic state, whose order, uneven filling of the orbitals or slight distortion can give a site a gradient or an asymmetry that the structure's symmetry forbids. Where it makes a site's atoms differ, the largest is given. An NQR line leaves out the hyperfine field of that order, which would split it.", "The remaining notes are on the crystal's structure and ground state.", "In our tests on five chlorides and bromides, the gap in r²SCAN with a U was up to 1.5 eV too narrow.", "With spin–orbit coupling a gap in r²SCAN+U+rVV10 is usually too narrow, so it needn't be nearer the real one than the gap without.", "r²SCAN+U+rVV10 can choose the wrong magnetic order, or give one to a crystal that really has none."], "caution": "The crystal's structure or ground state is in some doubt; see the notes after the results.", "values": {"sites": {"Mn": {"Vzz_1e21_V_per_m2": 0.24, "asymmetry": 0.01, "isotope": "55Mn", "quadrupole_coupling_size_MHz": 1.93, "highest_NQR_line_MHz": 0.578}, "In1": {"Vzz_1e21_V_per_m2": 0.97, "asymmetry": 0.0, "isotope": "115In", "quadrupole_coupling_size_MHz": 18.0, "highest_NQR_line_MHz": 3.0}, "In2": {"Vzz_1e21_V_per_m2": 1.39, "asymmetry": 0.0, "isotope": "115In", "quadrupole_coupling_size_MHz": 25.9, "highest_NQR_line_MHz": 4.32}, "Sn": {"Vzz_1e21_V_per_m2": 0.75, "asymmetry": 0.17}, "I1": {"Vzz_1e21_V_per_m2": 27.5, "asymmetry": 0.33, "Vzz_axis": "towards a neighbouring Sn", "isotope": "127I", "quadrupole_coupling_size_MHz": 457, "highest_NQR_line_MHz": 134}, "I2": {"Vzz_1e21_V_per_m2": 27.7, "asymmetry": 0.32, "Vzz_axis": "at 14° to its shortest bond (to Mn)", "isotope": "127I", "quadrupole_coupling_size_MHz": 460, "highest_NQR_line_MHz": 135}}}, "structure": {"cell": {"a": 8.253, "c": 20.291}, "sites": [["Mn", "3a", 0, 0, 0], ["In", "3a", 0, 0, 0.2124], ["In", "3a", 0, 0, 0.7083], ["Sn", "3a", 0, 0, 0.4989], ["I", "9b", 0.0224, 0.6058, 0.7527], ["I", "9b", 0.0799, 0.3434, 0.5903]], "relaxed_in": "r²SCAN+U+rVV10 (U = 1.7 eV on Mn)", "starting_structure": "a calculated one from the Alexandria database"}, "ground_state": {"method": "r²SCAN+U+rVV10", "program": "dft", "energy_above_hull_meV_per_atom": 72, "magnetic_order": "antiferromagnetic"}, "notes_on_the_results": {"notes": ["By Löwdin's projections, I1's p orbital along the axis of Vzz holds 1.67 electrons, and the two across it 1.83 each on average; I2's p orbital along the axis of Vzz holds 1.68 electrons, and the two across it 1.83 each on average. These counts move charge from anions to cations, so they compare only between sites with like neighbours, and to about 0.03 electron. In our tests an imbalance of under 0.2 electron followed the gradient poorly.", "The remaining notes are on the crystal's structure and ground state.", "The ground state's band edges weren't searched for again with spin–orbit coupling, so its gap with that may be too wide."]}, "run_times": {"this_property": ["r²SCAN+U+rVV10 single point with electric field gradients (20 atoms, 64 k-points, spin-polarised): 2.2 min on 16 vCPUs (Intel Xeon).", "r²SCAN+U+rVV10 single point (20 atoms, 64 k-points, spin-polarised): 80 s on 16 vCPUs (AMD EPYC).", "Together these used 57 vCPU-minutes."]}}